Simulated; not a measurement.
{"formula": "Ca3MoO6", "space_group": "R-3", "property": "orbital make-up of the electronic states", "method": {"name": "r²SCAN, with Löwdin's projections of the states", "program": "our DFT code", "known_error": "In our tests on 61 crystals, our DFT code and VASP agreed within 0.05 eV on a centre and 1 point on a share nine times in ten, but another choice of orbitals often changes a share by 10 to 60% of itself, and typically moves a centre by 0.1 eV, or by 0.3 for an early metal's d and 0.7 for a metal's p."}, "notes": ["Our DFT code projects the states on free atoms' orbitals, made orthogonal by Löwdin's method, and our own script averages over energy, so counts and shares are approximate.", "A shell's centre is the mean energy of the middle 80% of its filled states, over all its element's atoms, and its marks are the means around their 10% and 90% points. Its count includes its share of the bonds, so a formally empty shell has one too.", "What a shell has below the lowest energy that is counted, as in the 2s bands of N, O and F, is left out, so its count can be short.", "Energies are from the valence-band top, and states are counted down to −12 eV. A shell may have gaps between its marks, so its centre is a mean and needn't be a level. Weight in a distant band can pull a mark far out, and the centre too.", "The shares of the highest filled and the lowest empty state are means over any states that are degenerate with them. Those within 0.3 eV can differ, since a flatter band nearby can outweigh that state.", "The rest of the states lies in shells that aren't named, such as most elements' outer s, or in no orbital, as between the atoms. Most metals' empty p shells aren't projected on, so their neighbours' counts and shares take in part of that weight.", "The empty d shell of Ca is projected on for the shares, and not for the counts.", "The d shell of Ca is wide enough to take in part of the neighbours' states, so its weight in the filled states can be too high.", "The remaining notes are on the crystal's structure and ground state.", "The gap in r²SCAN is typically 20 to 30% too narrow, by our tests."], "structure": {"cell": {"a": 9.346, "c": 10.937}, "sites": [["Ca", "18f", 0.0423, 0.27, 0.2047], ["Mo", "3a", 0, 0, 0], ["Mo", "3b", 0, 0, 0.5], ["O", "18f", 0.0264, 0.1775, 0.8961], ["O", "18f", 0.0269, 0.185, 0.4037]], "relaxed_in": "r²SCAN", "starting_structure": "a calculated one from the Alexandria database"}, "values": {"filled_shells": {"Mo 4d": {"electrons_per_atom": 3.3, "centre_eV": -3.81, "lower_mark_eV": -4.2, "upper_mark_eV": -3.4}, "O 2p": {"electrons_per_atom": 5.1, "centre_eV": -1.63, "lower_mark_eV": -3.9, "upper_mark_eV": -0.3}}, "shares_within_0.3_eV_of_the_valence_band_top_percent": {"O 2p": 95, "Ca 3d": 3, "the rest": 2}, "shares_within_0.3_eV_of_the_conduction_band_bottom_percent": {"Mo 4d": 60, "O 2p": 28, "Ca 3d": 7, "the rest": 6}, "shares_of_the_highest_filled_state_percent": {"O 2p": 96, "Ca 3d": 2, "the rest": 1}, "shares_of_the_lowest_empty_state_percent": {"Mo 4d": 60, "O 2p": 22, "Ca 3d": 12, "the rest": 6}}, "ground_state": {"method": "r²SCAN", "program": "our DFT code", "energy_above_hull_meV_per_atom": 0, "magnetic_order": "none"}, "run_times": {"this_property": ["Our DFT code, r²SCAN single point with density of states, 2 runs (20 atoms, 4×4×4 k-mesh, 9×9×9 k-mesh for the density of states): 15 to 16 s each on 16 vCPUs (AMD EPYC).", "Of these, the runs added for the analysis of the shells used 4.3 vCPU-minutes.", "Of these, the runs added for the analysis of the band edges used 4.0 vCPU-minutes."]}}